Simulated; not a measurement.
{"formula": "TaVMo6", "space_group": "Cmmm", "property": "electric field gradients and quadrupole couplings", "method": {"name": "r²SCAN", "program": "dft", "known_error": "In our tests on 74 crystals, 83 quadrupole couplings of various elements lay typically 10% from the measured ones, and within 25% four times in five, though small ones can be far off."}, "notes": ["The gradients are for atoms at rest. Vzz is the tensor's principal value of largest size. A coupling is the size of eQVzz/h, for the isotope's tabulated quadrupole moment Q (Stone, IAEA, INDC(NDS)-0833, 2021). A site's number counts its element's sites in the structure's order.", "Spin–orbit coupling is left out, which can move the gradients at and beside Ta. In our tests it moved some heavy elements' by next to nothing, and Bi's in Bi₂Se₃ by over half."], "caution": "Some of these results are doubtful; see the notes after them.", "values": {"sites": {"Ta": {"Vzz_1e21_V_per_m2": 1.16, "asymmetry": 0.2, "isotope": "181Ta", "quadrupole_coupling_size_MHz": 89.0, "highest_NQR_line_MHz": 19.0}, "V": {"Vzz_1e21_V_per_m2": -0.58, "asymmetry": 0.46, "Vzz_axis": "along a", "isotope": "51V", "quadrupole_coupling_size_MHz": 0.731, "highest_NQR_line_MHz": 0.153}, "Mo1": {"Vzz_1e21_V_per_m2": 0.71, "asymmetry": 0.41, "isotope": "95Mo", "quadrupole_coupling_size_MHz": 0.379, "highest_NQR_line_MHz": 0.11}, "Mo2": {"Vzz_1e21_V_per_m2": -0.55, "asymmetry": 0.88, "isotope": "95Mo", "quadrupole_coupling_size_MHz": 0.295, "highest_NQR_line_MHz": 0.08}, "Mo3": {"Vzz_1e21_V_per_m2": 1.04, "asymmetry": 0.02, "isotope": "95Mo", "quadrupole_coupling_size_MHz": 0.553, "highest_NQR_line_MHz": 0.166}}}, "structure": {"cell": {"a": 6.297, "b": 8.909, "c": 4.443}, "sites": [["Ta", "2a", 0, 0, 0], ["V", "2b", 0.5, 0, 0], ["Mo", "4e", 0.25, 0.25, 0], ["Mo", "4h", 0.2554, 0, 0.5], ["Mo", "4j", 0, 0.2509, 0.5]], "relaxed_in": "r²SCAN", "starting_structure": "a calculated one from the Alexandria database"}, "ground_state": {"method": "r²SCAN", "program": "dft", "energy_above_hull_meV_per_atom": 22, "magnetic_order": "none"}, "notes_on_the_results": {"notes": ["By Löwdin's projections, V's d orbitals hold 3.84 electrons, and dxy + dx²−y² − (dxz + dyz)/2 − dz² is +0.01, with z along the axis of Vzz. These counts move charge from anions to cations, so they compare only between sites with like neighbours, and to about 0.03 electron. A positive imbalance makes Vzz more positive, but uneven p orbitals, which aren't counted, often outweigh it.", "At Ta, Mo1, Mo2 and Mo3, a coarser mesh of k-points may change the gradient by up to a quarter, or by 0.04 × 10²¹ V/m² where it is small.", "Where the asymmetry is near 1, Vzz's sign and axis say little."]}, "run_times": {"this_property": ["r²SCAN single point with electric field gradients, 2 runs (8 atoms): 13 s (1,400 k-points) and 23 s (3,380 k-points) on 16 vCPUs (AMD EPYC).", "r²SCAN single point (8 atoms, 672 k-points): 32 s on 4 vCPUs (AMD EPYC).", "Together these used 12 vCPU-minutes."]}}